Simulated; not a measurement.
{"formula": "LaCH", "space_group": "C2/m", "property": "Bader charges", "method": {"name": "r²SCAN, with Bader's analysis of the density", "program": "our DFT code", "known_error": "In our tests on over 100 crystals, our DFT code's and VASP's mean charges of an element differed by 0.01 e in the median, and by about 0.3 e at most, in perchlorates, where our DFT code's match a calculation with all the electrons."}, "notes": ["A Bader charge is not an oxidation state: in a salt it's usually smaller, and in an alloy it also counts how the atoms share the space.", "Our own script averages the atoms' charges, and gives any maximum of the density on a bond between two like atoms of a non-metal or metalloid to those atoms.", "Electrons between the atoms, as in an electride, count as an atom's unless the density has a maximum there."], "structure": {"cell": {"a": 7.302, "b": 4.012, "c": 6.694, "beta": 94.98}, "sites": [["La", "4i", 0.1485, 0, 0.2447], ["C", "4i", 0.4311, 0, 0.0558], ["H", "4i", 0.1864, 0, 0.611]], "relaxed_in": "r²SCAN", "starting_structure": "a calculated one from the Open Quantum Materials Database"}, "values": {"mean_charges_e": {"La": 1.74, "C": -1.01, "H": -0.74}, "mean_basin_volumes_Å3": {"La": 22.3, "C": 15.2, "H": 11.3}}, "ground_state": {"method": "r²SCAN", "program": "our DFT code", "energy_above_hull_meV_per_atom": 0, "magnetic_order": "none"}, "run_times": {"this_property": ["Our DFT code, r²SCAN single point with Bader charges (6 atoms, 960 k-points): 26 s on 4 vCPUs (Intel Xeon)."]}}